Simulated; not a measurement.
{"formula": "BiCuPtS3", "space_group": "P2_12_12_1", "property": "infrared spectrum", "method": {"name": "r²SCAN, from the harmonic vibrations at Γ and the Born charges", "program": "dft", "known_error": "In our tests of r²SCAN on 200 measured infrared and Raman lines of 41 crystals, half of the frequencies were within 1.6% and nine in ten within 7%, soft ones worst, but no intensity was compared with a measurement."}, "notes": ["By symmetry, the optical modes are 18A, seen in Raman spectra alone; and 17B1 + 17B2 + 17B3, seen in both Raman and infrared spectra.", "Only a few kinds of bond are examined in naming a mode's motion, so it may also stretch others.", "The lines are at their harmonic, transverse frequencies. Stability away from Γ wasn't calculated. Intensities are areas, averaged over directions and for a mole of the formula as it's written. A relative one has the largest as 100, and is null where symmetry forbids the line. Brackets give the direction of the field that is absorbed. Only the main shares of the kinetic energy are given.", "The remaining notes are on the crystal's structure and ground state.", "The ground state's band edges weren't searched for again with spin–orbit coupling, so its gap with that may be too wide. The ground state's two gaps alone don't show whether spin–orbit coupling has inverted the bands.", "r²SCAN puts Cu's and Ag's filled d levels too high, so such a compound's gap is typically 0.6 to 1.1 eV too narrow, and can close.", "With spin–orbit coupling a gap in r²SCAN is usually too narrow, unless the bands are inverted, so it needn't be nearer the real one than the gap without."], "caution": "Some of these results are doubtful; see the notes after them.", "values": {"infrared_active_lines": 51, "strongest_line_cm-1": 280, "its_intensity_km_per_mol": 156, "total_intensity_km_per_mol": 1178, "highest_polar_longitudinal_frequency_cm-1": 370, "lines": [{"frequency_cm-1": 31, "symmetry": "A", "relative_intensity": null, "raman_active": true, "kinetic_energy": "Bi 47%, Pt 29%"}, {"frequency_cm-1": 46, "symmetry": "B1 (∥ c)", "relative_intensity": 5, "raman_active": true, "kinetic_energy": "Bi 50%, Pt 36%"}, {"frequency_cm-1": 52, "symmetry": "B2 (∥ b)", "relative_intensity": 8, "raman_active": true, "kinetic_energy": "Bi 78%"}, {"frequency_cm-1": 55, "symmetry": "B1 (∥ c)", "relative_intensity": 4, "raman_active": true, "kinetic_energy": "Bi 76%"}, {"frequency_cm-1": 58, "symmetry": "A", "relative_intensity": null, "raman_active": true, "kinetic_energy": "Bi 66%, Pt 22%"}, {"frequency_cm-1": 58, "symmetry": "B3 (∥ a)", "relative_intensity": 7, "raman_active": true, "kinetic_energy": "Bi 78%"}, {"frequency_cm-1": 65, "symmetry": "B1 (∥ c)", "relative_intensity": 43, "raman_active": true, "kinetic_energy": "Bi 55%, Pt 28%"}, {"frequency_cm-1": 66, "symmetry": "A", "relative_intensity": null, "raman_active": true, "kinetic_energy": "Bi 52%, Pt 39%"}, {"frequency_cm-1": 67, "symmetry": "B2 (∥ b)", "relative_intensity": 31, "raman_active": true, "kinetic_energy": "Bi 50%, Pt 41%"}, {"frequency_cm-1": 69, "symmetry": "B3 (∥ a)", "relative_intensity": 42, "raman_active": true, "kinetic_energy": "Bi 37%, Pt 36%, Cu 20%"}, {"frequency_cm-1": 71, "symmetry": "A", "relative_intensity": null, "raman_active": true, "kinetic_energy": "Bi 70%"}, {"frequency_cm-1": 76, "symmetry": "B3 (∥ a)", "relative_intensity": 0, "raman_active": true, "kinetic_energy": "Bi 75%"}, {"frequency_cm-1": 81, "symmetry": "B1 (∥ c)", "relative_intensity": 0, "raman_active": true, "kinetic_energy": "Cu 44%, Bi 22%, Pt 19%"}, {"frequency_cm-1": 81, "symmetry": "B2 (∥ b)", "relative_intensity": 0, "raman_active": true, "kinetic_energy": "Bi 72%"}, {"frequency_cm-1": 84, "symmetry": "A", "relative_intensity": null, "raman_active": true, "kinetic_energy": "Pt 43%, Cu 38%"}, {"frequency_cm-1": 86, "symmetry": "A", "relative_intensity": null, "raman_active": true, "kinetic_energy": "Cu 47%, Pt 23%, Bi 18%"}, {"frequency_cm-1": 87, "symmetry": "B3 (∥ a)", "relative_intensity": 4, "raman_active": true, "kinetic_energy": "Cu 50%, Bi 26%"}, {"frequency_cm-1": 88, "symmetry": "B2 (∥ b)", "relative_intensity": 1, "raman_active": true, "kinetic_energy": "Pt 60%, Cu 19%"}, {"frequency_cm-1": 103, "symmetry": "B3 (∥ a)", "relative_intensity": 14, "raman_active": true, "kinetic_energy": "Pt 52%, Cu 21%, Bi 18%"}, {"frequency_cm-1": 105, "symmetry": "B2 (∥ b)", "relative_intensity": 1, "raman_active": true, "kinetic_energy": "Cu 68%, Pt 15%"}, {"frequency_cm-1": 106, "symmetry": "A", "relative_intensity": null, "raman_active": true, "kinetic_energy": "Cu 47%, Pt 37%"}, {"frequency_cm-1": 113, "symmetry": "B1 (∥ c)", "relative_intensity": 17, "raman_active": true, "kinetic_energy": "Cu 49%, Bi 26%, Pt 15%"}, {"frequency_cm-1": 113, "symmetry": "B2 (∥ b)", "relative_intensity": 5, "raman_active": true, "kinetic_energy": "Cu 58%, Pt 26%"}, {"frequency_cm-1": 117, "symmetry": "A", "relative_intensity": null, "raman_active": true, "kinetic_energy": "Cu 42%, Pt 38%"}, {"frequency_cm-1": 119, "symmetry": "B1 (∥ c)", "relative_intensity": 4, "raman_active": true, "kinetic_energy": "Cu 52%, Pt 44%"}, {"frequency_cm-1": 119, "symmetry": "B3 (∥ a)", "relative_intensity": 28, "raman_active": true, "kinetic_energy": "Pt 47%, Cu 47%"}, {"frequency_cm-1": 121, "symmetry": "B2 (∥ b)", "relative_intensity": 3, "raman_active": true, "kinetic_energy": "Pt 41%, Cu 32%, Bi 18%"}, {"frequency_cm-1": 124, "symmetry": "B3 (∥ a)", "relative_intensity": 0, "raman_active": true, "kinetic_energy": "Cu 61%, Pt 18%"}, {"frequency_cm-1": 140, "symmetry": "A", "relative_intensity": null, "raman_active": true, "kinetic_energy": "Cu 52%, Pt 28%"}, {"frequency_cm-1": 142, "symmetry": "B1 (∥ c)", "relative_intensity": 4, "raman_active": true, "kinetic_energy": "Cu 49%, Pt 29%, Bi 18%"}, {"frequency_cm-1": 143, "symmetry": "B2 (∥ b)", "relative_intensity": 2, "raman_active": true, "kinetic_energy": "Cu 65%, Pt 22%"}, {"frequency_cm-1": 153, "symmetry": "B3 (∥ a)", "relative_intensity": 2, "raman_active": true, "kinetic_energy": "Pt 62%, Cu 28%"}, {"frequency_cm-1": 153, "symmetry": "B1 (∥ c)", "relative_intensity": 0, "raman_active": true, "kinetic_energy": "Pt 60%, Cu 33%"}, {"frequency_cm-1": 225, "symmetry": "B2 (∥ b)", "relative_intensity": 4, "raman_active": true, "kinetic_energy": "S 90%"}, {"frequency_cm-1": 231, "symmetry": "B3 (∥ a)", "relative_intensity": 13, "raman_active": true, "kinetic_energy": "S 89%"}, {"frequency_cm-1": 233, "symmetry": "B1 (∥ c)", "relative_intensity": 88, "raman_active": true, "kinetic_energy": "S 84%"}, {"frequency_cm-1": 235, "symmetry": "A", "relative_intensity": null, "raman_active": true, "kinetic_energy": "S 86%"}, {"frequency_cm-1": 252, "symmetry": "B1 (∥ c)", "relative_intensity": 4, "raman_active": true, "kinetic_energy": "S 84%", "motion": "stretches Cu–S"}, {"frequency_cm-1": 254, "symmetry": "B2 (∥ b)", "relative_intensity": 0, "raman_active": true, "kinetic_energy": "S 93%"}, {"frequency_cm-1": 256, "symmetry": "A", "relative_intensity": null, "raman_active": true, "kinetic_energy": "S 94%"}, {"frequency_cm-1": 259, "symmetry": "B3 (∥ a)", "relative_intensity": 0, "raman_active": true, "kinetic_energy": "S 88%"}, {"frequency_cm-1": 267, "symmetry": "B2 (∥ b)", "relative_intensity": 77, "raman_active": true, "kinetic_energy": "S 82%", "motion": "stretches Cu–S"}, {"frequency_cm-1": 271, "symmetry": "A", "relative_intensity": null, "raman_active": true, "kinetic_energy": "S 89%"}, {"frequency_cm-1": 277, "symmetry": "A", "relative_intensity": null, "raman_active": true, "kinetic_energy": "S 84%", "motion": "stretches Cu–S"}, {"frequency_cm-1": 280, "symmetry": "B1 (∥ c)", "relative_intensity": 36, "raman_active": true, "kinetic_energy": "S 90%", "motion": "stretches Cu–S"}, {"frequency_cm-1": 280, "symmetry": "B3 (∥ a)", "relative_intensity": 100, "raman_active": true, "kinetic_energy": "S 82%", "motion": "stretches Cu–S"}, {"frequency_cm-1": 284, "symmetry": "B2 (∥ b)", "relative_intensity": 10, "raman_active": true, "kinetic_energy": "S 91%", "motion": "stretches Cu–S"}, {"frequency_cm-1": 288, "symmetry": "B3 (∥ a)", "relative_intensity": 9, "raman_active": true, "kinetic_energy": "S 95%"}, {"frequency_cm-1": 288, "symmetry": "B1 (∥ c)", "relative_intensity": 62, "raman_active": true, "kinetic_energy": "S 90%"}, {"frequency_cm-1": 296, "symmetry": "A", "relative_intensity": null, "raman_active": true, "kinetic_energy": "S 93%"}, {"frequency_cm-1": 303, "symmetry": "B1 (∥ c)", "relative_intensity": 6, "raman_active": true, "kinetic_energy": "S 91%"}, {"frequency_cm-1": 303, "symmetry": "B2 (∥ b)", "relative_intensity": 0, "raman_active": true, "kinetic_energy": "S 94%"}, {"frequency_cm-1": 303, "symmetry": "B3 (∥ a)", "relative_intensity": 44, "raman_active": true, "kinetic_energy": "S 92%"}, {"frequency_cm-1": 314, "symmetry": "A", "relative_intensity": null, "raman_active": true, "kinetic_energy": "S 94%", "motion": "stretches Pt–S and Cu–S"}, {"frequency_cm-1": 319, "symmetry": "B2 (∥ b)", "relative_intensity": 2, "raman_active": true, "kinetic_energy": "S 96%", "motion": "stretches Pt–S"}, {"frequency_cm-1": 320, "symmetry": "B3 (∥ a)", "relative_intensity": 2, "raman_active": true, "kinetic_energy": "S 94%", "motion": "stretches Pt–S"}, {"frequency_cm-1": 325, "symmetry": "B1 (∥ c)", "relative_intensity": 8, "raman_active": true, "kinetic_energy": "S 98%", "motion": "stretches Pt–S"}, {"frequency_cm-1": 326, "symmetry": "B2 (∥ b)", "relative_intensity": 2, "raman_active": true, "kinetic_energy": "S 91%", "motion": "stretches Pt–S"}, {"frequency_cm-1": 328, "symmetry": "A", "relative_intensity": null, "raman_active": true, "kinetic_energy": "S 90%", "motion": "stretches Pt–S and Cu–S"}, {"frequency_cm-1": 334, "symmetry": "B3 (∥ a)", "relative_intensity": 0, "raman_active": true, "kinetic_energy": "S 94%", "motion": "stretches Pt–S"}, {"frequency_cm-1": 335, "symmetry": "B1 (∥ c)", "relative_intensity": 32, "raman_active": true, "kinetic_energy": "S 94%", "motion": "stretches Pt–S"}, {"frequency_cm-1": 347, "symmetry": "B2 (∥ b)", "relative_intensity": 0, "raman_active": true, "kinetic_energy": "S 98%", "motion": "stretches Pt–S and Cu–S"}, {"frequency_cm-1": 352, "symmetry": "B1 (∥ c)", "relative_intensity": 9, "raman_active": true, "kinetic_energy": "S 92%", "motion": "stretches Cu–S and Pt–S"}, {"frequency_cm-1": 353, "symmetry": "A", "relative_intensity": null, "raman_active": true, "kinetic_energy": "S 87%", "motion": "stretches Pt–S"}, {"frequency_cm-1": 353, "symmetry": "B2 (∥ b)", "relative_intensity": 11, "raman_active": true, "kinetic_energy": "S 87%", "motion": "stretches Pt–S"}, {"frequency_cm-1": 354, "symmetry": "B3 (∥ a)", "relative_intensity": 3, "raman_active": true, "kinetic_energy": "S 91%", "motion": "stretches Cu–S and Pt–S"}, {"frequency_cm-1": 355, "symmetry": "A", "relative_intensity": null, "raman_active": true, "kinetic_energy": "S 99%", "motion": "stretches Pt–S and Cu–S"}, {"frequency_cm-1": 369, "symmetry": "B3 (∥ a)", "relative_intensity": 0, "raman_active": true, "kinetic_energy": "S 99%", "motion": "stretches Pt–S"}, {"frequency_cm-1": 370, "symmetry": "B1 (∥ c)", "relative_intensity": 4, "raman_active": true, "kinetic_energy": "S 99%", "motion": "stretches Pt–S"}]}, "structure": {"cell": {"a": 4.951, "b": 7.755, "c": 12.642}, "sites": [["Bi", "4a", 0.0901, 0.1191, 0.1307], ["Cu", "4a", 0.0226, 0.119, 0.4389], ["Pt", "4a", 0.0049, 0.6324, 0.7496], ["S", "4a", 0.2342, 0.6357, 0.9127], ["S", "4a", 0.2392, 0.1266, 0.9109], ["S", "4a", 0.2379, 0.3809, 0.704]], "relaxed_in": "r²SCAN", "starting_structure": "a calculated one from the Materials Project"}, "ground_state": {"method": "r²SCAN", "program": "dft", "energy_above_hull_meV_per_atom": 0, "magnetic_order": "none"}, "notes_on_the_results": {"notes": ["The second strongest line, at 233 cm⁻¹, is 88% as strong as the strongest, so a small error could make them change places.", "The Born charges, as means over directions and each element's atoms, are 4.50 for Bi, 0.59 for Cu, −0.86 for Pt and −1.41 for S. A line's dipole needn't follow from the mean Born charges, since their principal values run from 3.58 to 5.43 for Bi, from 0.32 to 0.85 for Cu, from −3.74 to 1.53 for Pt and from −3.20 to 0.12 for S.", "Spin–orbit coupling may invert the bands, and these values, which leave it out, could then be far off."]}, "run_times": {"this_property": ["r²SCAN DFPT Γ-point phonons, permittivity and Born charges with their ground state (24 atoms, 96 k-points, 288-point k-mesh for the density and further k-points of its own for the field's response): 14 min on 16 vCPUs (AMD EPYC)."]}}